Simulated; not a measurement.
{"formula": "LaCrSeO6", "space_group": "P-31c", "property": "magnetic ground state among collinear orders", "method": {"name": "r²SCAN+U (U = 1 eV on Cr)", "program": "dft", "known_error": "On oxides and halides with a U in our tests, it told rightly whether a magnet has a net moment or is an antiferromagnet in 158 of 184, missed measured ordered moments by 0.3 μB on average, and gave an order to 10 of 11 that really have none."}, "notes": ["The moments are spins alone, and a site's is that within a sphere whose radius is about 0.4 of its atom's shortest bond.", "In our tests on oxides, the gap in r²SCAN with a U missed measured ones by 0.5 eV on average, and was about as often too wide as too narrow."], "caution": "Some of these results are doubtful; see the notes after them.", "values": {"magnetic_order": "antiferromagnetic", "kind_of_order_is_decided_in_this_method": true, "net_moment_μB_per_formula_unit": 0.0, "site_moments_μB": {"Cr": [2.37, -2.37]}, "list_of_orders": [{"order": "the ground state's order (spins opposed in 2/3 of the Cr–Cr pairs at 5.02 Å and half at 5.92 Å)", "energy_meV_per_magnetic_atom": -10.3}, {"order": "spins opposed in 2/3 of the Cr–Cr pairs at 5.02 Å and 1/3 at 5.92 Å", "energy_meV_per_magnetic_atom": -10.2}, {"order": "spins opposed in 2/3 of the Cr–Cr pairs at 5.02 Å and 2/3 at 5.92 Å", "energy_meV_per_magnetic_atom": -10.2}, {"order": "parallel spins", "energy_meV_per_magnetic_atom": 0}]}, "structure": {"cell": {"a": 5.02, "c": 10.336}, "sites": [["La", "2b", 0, 0, 0], ["Cr", "2c", "1/3", "2/3", 0.25], ["Se", "2d", "2/3", "1/3", 0.25], ["O", "12i", 0.0246, 0.3871, 0.6498]], "relaxed_in": "r²SCAN+U (U = 1 eV on Cr)", "starting_structure": "a calculated one from the Open Quantum Materials Database"}, "ground_state": {"method": "r²SCAN+U", "program": "dft", "energy_above_hull_meV_per_atom": 52}, "notes_on_the_results": {"notes": ["By their coarse meshes of k-points, the list's energies can be several meV off.", "Spins are opposed in 2/3 of the Cr–Cr pairs at 5.02 Å and in half at 5.92 Å.", "This is the lowest state found from seven collinear starts. The list's distances and energies, per Cr, are from rougher runs with fewer k-points, on the structure relaxed from parallel spins. With the full k-points, and relaxed only where that promised a gain, this state lies 10.2 meV per Cr below parallel spins. The list leaves out further states, from 0.0 up."]}}